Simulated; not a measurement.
{"formula": "SrCe(AsO4)2", "space_group": "I-4", "property": "band gap", "method": {"name": "HSE06, without phonons or spin–orbit coupling, but for the values that name the coupling", "program": "dft", "known_error": "In our three tests on gaps that end in an empty f level, HSE06 without spin–orbit coupling lay 0 to 1.1 eV above the measured optical gap."}, "notes": ["HSE06's band edges were sought on its k-mesh, at points where the ground state's bands lie at or near their edges, and where its own levels pointed to a narrower gap. So a place that symmetry doesn't fix is usually taken from those bands, and is only rough.", "The change that spin–orbit coupling makes to the gap is from HSE06 made self-consistent with it.", "Coordinates of k are in the reciprocal axes of the conventional cell."], "values": {"band_gap_eV": 2.86, "gap_type": "indirect, but nearly direct", "valence_top_at": "Γ", "conduction_bottom_at": "near k = (0.22, 0.35, 0)", "least_direct_gap_eV": 2.88, "least_direct_gap_at": "zone-boundary point k = (0.5, 0.5, 0)", "band_gap_with_spin_orbit_eV": 2.72, "conduction_bottom_with_spin_orbit_at": "near k = (0.25, 0.33, 0.08)", "least_direct_gap_with_spin_orbit_eV": 2.75}, "structure": {"cell": {"a": 5.126, "c": 11.577}, "sites": [["Sr", "2a", 0, 0, 0], ["Ce", "2c", 0, 0.5, 0.25], ["As", "2b", 0, 0, 0.5], ["As", "2d", 0, 0.5, 0.75], ["O", "8g", 0.1257, 0.2443, 0.4178], ["O", "8g", 0.1495, 0.7458, 0.8224]], "relaxed_in": "r²SCAN", "starting_structure": "a calculated one from the Alexandria database"}, "ground_state": {"method": "r²SCAN", "program": "dft", "energy_above_hull_meV_per_atom": 0, "band_gap_eV": 1.58, "magnetic_order": "none"}, "run_times": {"this_property": ["HSE06 single point with band energies (12 atoms, 75 k-points, bands at 6 k-points): 64 s on 16 vCPUs (Intel Xeon).", "r²SCAN+SOC single point with band energies (12 atoms, 36 k-points, with a search for the band edges over many further k-points): 9 s on 16 vCPUs (Intel Xeon).", "HSE06+SOC single point with band energies (12 atoms, 75 k-points, bands at 4 k-points): 5.7 min on 16 vCPUs (Intel Xeon).", "Together these used 1.8 vCPU-hours."]}}